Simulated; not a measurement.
{"formula": "Ba3Fe(BO3)3", "space_group": "R-3", "property": "Bader charges", "method": {"name": "r²SCAN+U (U = 2.5 eV on Fe), with Bader's analysis of the density", "program": "our DFT code", "known_error": "In our tests on over 100 crystals, our DFT code's and VASP's mean charges of an element differed by 0.01 e in the median, and by about 0.3 e at most, in perchlorates, where our DFT code's match a calculation with all the electrons."}, "notes": ["Sites are numbered by element in the order of the structure's list, and are given only where an element's atoms differ by 0.05 e or more.", "A Bader charge is not an oxidation state: in a salt it's usually smaller, and in an alloy it also counts how the atoms share the space.", "Our own script averages the atoms' charges, and gives any maximum of the density on a bond between two like atoms of a non-metal or metalloid to those atoms.", "The remaining notes are on the crystal's structure and ground state.", "In our tests on oxides, the gap in r²SCAN with a U missed measured ones by 0.5 eV on average, and was about as often too wide as too narrow.", "r²SCAN+U can choose the wrong magnetic order, or give one to a crystal that really has none."], "values": {"mean_charges_e": {"Ba": 1.62, "Fe": 1.99, "B": 2.39, "O": -1.56}, "charges_of_unlike_sites_e": {"O1": -1.59, "O2": -1.54, "O3": -1.54}, "mean_basin_volumes_Å3": {"Ba": 23.0, "Fe": 7.7, "B": 1.6, "O": 14.6}}, "structure": {"cell": {"a": 12.65, "c": 9.223}, "sites": [["Ba", "18f", 0.0389, 0.4717, 0.3036], ["Fe", "3a", 0, 0, 0], ["Fe", "3b", 0, 0, 0.5], ["B", "18f", 0.0535, 0.1794, 0.2331], ["O", "18f", 0.0134, 0.2572, 0.1898], ["O", "18f", 0.0288, 0.8869, 0.1372], ["O", "18f", 0.0477, 0.1515, 0.3797]], "relaxed_in": "r²SCAN+U (U = 2.5 eV on Fe)", "starting_structure": "a guess, made by putting other elements into another crystal's structure, and relaxing or resizing it with learned potentials"}, "ground_state": {"method": "r²SCAN+U", "program": "our DFT code", "energy_above_hull_meV_per_atom": 0, "magnetic_order": "ferrimagnetic"}, "notes_on_the_results": {"notes": ["The remaining notes are on the crystal's structure and ground state.", "Its opposed Fe moments are equal, as in an antiferromagnet, and it counts as ferrimagnetic only because no symmetry relates their sites."]}, "run_times": {"this_property": ["Our DFT code, r²SCAN+U single point with Bader charges (32 atoms, 128 k-points, spin-polarised): 47 s on 16 vCPUs (AMD EPYC)."]}}